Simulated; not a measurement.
{"formula": "YbS", "space_group": "Fm-3m", "property": "relaxed structure and ground state", "method": {"name": "AM05", "program": "VASP 6.6.1", "in_general": "The crystal is relaxed with density functional theory in VASP, a plane-wave PAW code, using AM05, a GGA functional, with spin. DFT starts from a learned potential's guess (PET-MAD or PET-OMat) where that lies near the starting structure, and from the starting structure too where the guess goes far. A few collinear magnetic orders are tried wherever a moment survives, and the relaxation keeps the starting symmetry unless such an order lowers it. All this is at 0 K, for perfectly ordered crystals, without zero-point energy, spin–orbit coupling, a Hubbard U or long-range dispersion forces. VASP gives the energies, forces and stresses, and our own optimiser moves the atoms and the cell, with the stress corrected for the finite cutoff."}, "notes": ["Yb's 4f electrons are in the valence. Functionals often place such levels poorly, and we haven't tested AM05 on them."], "values": {"volume_Å3_per_atom": 20.48, "density_g_per_cm3": 8.32, "band_gap_eV": 0.0, "magnetic_order": "none"}, "structure": {"cell": {"a": 5.472}, "sites": [["Yb", "4a", 0, 0, 0], ["S", "4b", 0.5, 0.5, 0.5]], "relaxed_in": "AM05", "starting_structure": "a measured one from the Crystallography Open Database", "before_relaxation": {"space_group": "Fm-3m", "cell": {"a": 5.677}, "sites": [["Yb", "4a", 0, 0, 0], ["S", "4b", 0.5, 0.5, 0.5]]}}, "measured": ["Measured at an unlisted temperature: a = 5.677 Å (Valence Instab. Relat. Narrow-Band Phenom., Proc. Int. Conf., page 61, 1977; COD 1538573). The relaxed volume is 10.4% smaller."], "notes_on_the_results": {"notes": ["Relaxed YbS: space group Fm-3m, 2 atoms in the primitive cell, 20.48 Å³ per atom, 8.32 g/cm³", "Neighbours: Yb has 6 S at 2.74 Å [YbS₆ octahedron]. S has 6 Yb at 2.74 Å. The shortest Yb–Yb distance is 3.87 Å.", "Elemental S couldn't be calculated in AM05, so there is no formation energy.", "Magnetism: no moments. No lower state came from starting with parallel spins.", "Band gap (AM05): none, so it is a metal. The density of states at the Fermi level, averaged over about 0.1 eV, is 0.56 per eV per atom."]}, "run_times": {"this_calculation": ["VASP, AM05 single point, 3 runs (2 atoms, light settings): from 11 s (5×5×5 k-mesh, spin-polarised) to 23 s (1,024 k-points, spin-polarised) on 16 vCPUs, summing to 45 s.", "The learned potential PET-OMat, finite-difference Hessian to precondition DFT's relaxation, 2 runs (2 atoms): 8 s each on 4 vCPUs (AMD EPYC).", "VASP, AM05 relaxation, 2 runs (2 atoms): 45 s (14×14×14 k-mesh, 3 steps) and 64 s (1,024 k-points, 5 steps) on 16 vCPUs (AMD EPYC).", "VASP, AM05 single point with band energies (2 atoms, 10×10×10 k-mesh, bands at 108 k-points): 20 s on 16 vCPUs (AMD EPYC).", "Together these used 47 vCPU-minutes."]}}